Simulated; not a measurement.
{"formula": "YAlGeO5", "space_group": "Pbam", "property": "phonon spectrum", "method": {"name": "harmonic phonons by finite displacements in r²SCAN", "program": "The DFT code for the forces and phonopy 4.13 for the interpolation, with our own scripts for the force constants and sums", "known_error": "In our tests of r²SCAN on insulators without moments, the highest optical frequency at Γ, without any longitudinal shift, was typically 1.3% from the measured one (91 crystals) and the entropy at 298 K 1.2% (62), with nine in ten within about 6 and 4%, but one soft polar mode was 30% too low."}, "notes": ["The force constants are from frozen waves at 8 distinct wavevectors, on a superlattice that is at least 11 Å across.", "The LO–TO splitting is from Born charges and ε∞ found by perturbation theory with r²SCAN.", "The sums over the modes are given whether or not the crystal survives to each temperature, and leave out anharmonicity and thermal expansion.", "An instability between the calculated wavevectors could be missed, as could a weak one to a uniform strain.", "The Debye temperature is that of a Debye spectrum with the same mean frequency, and can lie far from the usual one, which rests on the sound waves.", "The dispersion's lines are in the reciprocal axes of the conventional cell, and run from Γ up to the wave that doubles the primitive cell. A point with * is interpolated, which is least sure for the lowest branches, and can make a real mode imaginary. At ζ = 0 the longitudinal modes have their shift for that direction. Only the lowest and the highest modes are listed, and … stands for the rest.", "Wavevectors q are in the reciprocal axes of the conventional cell.", "The remaining notes are on the crystal's structure and ground state.", "The gap in r²SCAN is typically 20 to 30% too narrow, by our tests."], "values": {"has_imaginary_modes": false, "highest_frequency_cm-1": 885, "optical_frequencies_at_gamma_cm-1": [128, 144, 153, 153, 154, 162, 174, 189, 190, 194, 198, 199, 202, 203, 205, 211, 214, 216, 224, 238, 240, 242, 250, 252, 261, 278, 306, 310, 310, 314, 319, 320, 326, 328, 339, 358, 359, 359, 374, 382, 390, 393, 394, 401, 407, 409, 421, 422, 424, 433, 449, 453, 459, 460, 466, 481, 486, 488, 499, 502, 507, 518, 536, 540, 542, 545, 555, 559, 564, 575, 586, 590, 595, 607, 611, 628, 632, 650, 671, 675, 688, 692, 692, 694, 699, 717, 728, 732, 756, 794, 803, 868, 885], "frequencies_at_zone_boundary_cm-1": {"q = (0, 1/2, 0)": [81, 81, 89, 89, 135, 135, 157, 157, 166, 166, 180, 180, 190, 190, 191, 191, 210, 210, 216, 216, 238, 238, 241, 241, 259, 259, 262, 262, 289, 289, 293, 293, 296, 296, 329, 329, 338, 338, 354, 354, 388, 388, 390, 390, 394, 394, 408, 408, 418, 418, 420, 420, 431, 431, 439, 439, 482, 482, 488, 488, 503, 503, 509, 509, 526, 526, 548, 548, 549, 549, 593, 593, 601, 601, 607, 607, 621, 621, 637, 637, 649, 649, 673, 673, 698, 698, 706, 706, 728, 728, 763, 763, 805, 805, 877, 877], "q = (0, 0, 1/2)": [97, 119, 136, 137, 145, 148, 151, 160, 161, 162, 171, 186, 187, 194, 202, 203, 204, 205, 211, 215, 218, 240, 241, 246, 260, 263, 265, 278, 306, 308, 309, 314, 318, 320, 334, 334, 342, 345, 352, 370, 371, 374, 376, 383, 399, 404, 422, 423, 434, 436, 444, 451, 453, 454, 454, 461, 469, 469, 476, 479, 496, 501, 508, 512, 524, 535, 536, 543, 546, 547, 548, 572, 572, 584, 585, 585, 606, 615, 649, 649, 654, 674, 675, 683, 700, 711, 712, 722, 732, 735, 740, 786, 787, 790, 867, 880], "q = (1/2, 0, 0)": [99, 99, 100, 100, 149, 149, 153, 153, 164, 164, 176, 176, 190, 190, 202, 202, 209, 209, 214, 214, 227, 227, 235, 235, 252, 252, 257, 257, 264, 264, 308, 308, 315, 315, 332, 332, 345, 345, 347, 347, 382, 382, 391, 391, 393, 393, 397, 397, 424, 424, 426, 426, 454, 454, 455, 455, 475, 475, 480, 480, 495, 495, 512, 512, 531, 531, 539, 539, 548, 548, 568, 568, 568, 568, 607, 607, 637, 637, 638, 638, 660, 660, 673, 673, 697, 697, 697, 697, 725, 725, 745, 745, 825, 825, 884, 884], "q = (1/2, 1/2, 0)": [112, 112, 118, 118, 119, 119, 126, 126, 176, 176, 192, 192, 193, 193, 208, 208, 213, 213, 221, 221, 232, 232, 242, 242, 254, 254, 260, 260, 262, 262, 286, 286, 293, 293, 340, 340, 344, 344, 346, 346, 368, 368, 390, 390, 407, 407, 408, 408, 412, 412, 426, 426, 434, 434, 438, 438, 487, 487, 496, 496, 499, 499, 520, 520, 526, 526, 549, 549, 550, 550, 568, 568, 598, 598, 603, 603, 638, 638, 647, 647, 648, 648, 658, 658, 690, 690, 706, 706, 722, 722, 745, 745, 831, 831, 879, 879], "q = (1/2, 0, 1/2)": [115, 115, 134, 134, 134, 134, 152, 152, 162, 162, 170, 170, 193, 193, 197, 197, 225, 225, 227, 227, 233, 233, 245, 245, 249, 249, 261, 261, 304, 304, 304, 304, 322, 322, 332, 332, 339, 339, 363, 363, 379, 379, 391, 391, 406, 406, 422, 422, 441, 441, 442, 442, 459, 459, 460, 460, 468, 468, 484, 484, 485, 485, 508, 508, 518, 518, 536, 536, 542, 542, 567, 567, 575, 575, 600, 600, 624, 624, 631, 631, 673, 673, 675, 675, 692, 692, 720, 720, 742, 742, 744, 744, 800, 800, 872, 872], "q = (1/2, 1/2, 1/2)": [126, 126, 133, 133, 142, 142, 154, 154, 167, 167, 174, 174, 181, 181, 188, 188, 224, 224, 227, 227, 231, 231, 250, 250, 254, 254, 257, 257, 283, 283, 297, 297, 328, 328, 344, 344, 363, 363, 364, 364, 373, 373, 386, 386, 392, 392, 435, 435, 442, 442, 443, 443, 447, 447, 472, 472, 474, 474, 480, 480, 492, 492, 502, 502, 517, 517, 538, 538, 543, 543, 545, 545, 576, 576, 607, 607, 641, 641, 642, 642, 667, 667, 674, 674, 689, 689, 710, 710, 740, 740, 745, 745, 803, 803, 871, 871], "q = (0, 1/2, 1/2)": [137, 137, 137, 137, 146, 146, 151, 151, 168, 168, 168, 168, 185, 185, 186, 186, 212, 212, 216, 216, 234, 234, 253, 253, 253, 253, 280, 280, 282, 282, 295, 295, 335, 335, 346, 346, 346, 346, 360, 360, 378, 378, 384, 384, 402, 402, 414, 414, 429, 429, 441, 441, 452, 452, 462, 462, 470, 470, 493, 493, 500, 500, 520, 520, 524, 524, 534, 534, 541, 541, 550, 550, 581, 581, 598, 598, 626, 626, 629, 629, 674, 674, 676, 676, 703, 703, 707, 707, 742, 742, 762, 762, 787, 787, 874, 874]}, "dispersion_cm-1": {"(ζ, 0, 0)": {"ζ = 0": [0, 0, 0, 128, 144, 153, 153, 155, 162, 180, 189, 190, 194, 198, 199, 203, 205, "…", 756, 794, 861, 868, 885], "ζ = 1/4*": [52, 53, 83, 136, 136, 137, 151, 157, 163, 180, 180, 186, 195, 196, 199, "…", 750, 805, 846, 878, 885], "ζ = 1/2": [99, 99, 100, 100, 149, 149, 153, 153, 164, 164, 176, 176, 190, 190, 202, 202, 209, 209, 214, 214, 227, 227, 235, 235, 252, 252, 257, 257, 264, 264, "…", 697, 697, 725, 725, 745, 745, 825, 825, 884, 884]}, "(0, ζ, 0)": {"ζ = 0": [0, 0, 0, 128, 145, 153, 153, 154, 162, 174, 189, 192, 194, 198, 199, 202, 203, "…", 774, 803, 807, 868, 885], "ζ = 1/4*": [41, 47, 83, 115, 124, 142, 155, 157, 159, 173, 185, 190, 192, 193, 197, "…", 770, 803, 806, 871, 883], "ζ = 1/2": [81, 81, 89, 89, 135, 135, 157, 157, 166, 166, 180, 180, 190, 190, 191, 191, 210, 210, 216, 216, 238, 238, 241, 241, 259, 259, 262, 262, 289, 289, "…", 706, 706, 728, 728, 763, 763, 805, 805, 877, 877]}, "(0, 0, ζ)": {"ζ = 0": [0, 0, 0, 128, 144, 153, 153, 154, 162, 174, 189, 190, 194, 198, 199, 202, 205, "…", 783, 794, 803, 868, 885], "ζ = 1/4*": [59, 67, 121, 139, 144, 149, 150, 156, 158, 172, 174, 182, 193, 194, 194, "…", 784, 790, 796, 868, 882], "ζ = 1/2": [97, 119, 136, 137, 145, 148, 151, 160, 161, 162, 171, 186, 187, 194, 202, "…", 786, 787, 790, 867, 880]}}, "density_of_states": {"bin_width_cm-1": 50, "percent_of_modes": [0, 1, 6, 9, 10, 6, 8, 6, 9, 9, 8, 6, 6, 6, 6, 2, 1, 2]}, "mean_frequency_cm-1": 426, "mean_frequency_by_element_cm-1": {"Y": 194, "Al": 436, "Ge": 301, "O": 495}, "debye_temperature_of_the_mean_frequency_K": 817, "widest_gap_cm-1": 0, "zero_point_energy_meV_per_atom": 79.2, "vibrational_free_energy_meV_per_atom": {"50 K": 79, "100 K": 78, "200 K": 73, "298 K": 61, "600 K": -9, "1000 K": -156}, "vibrational_entropy_J_per_K_mol_atoms": {"50 K": 0.4, "100 K": 2.5, "200 K": 8.6, "298 K": 14.7, "600 K": 29.0, "1000 K": 40.9}, "isochoric_heat_capacity_J_per_K_mol_atoms": {"50 K": 1.3, "100 K": 5.3, "200 K": 12.9, "298 K": 17.5, "600 K": 22.6, "1000 K": 24.0}, "isochoric_specific_heat_at_298_K_J_per_g_K": 0.521, "mean_on_site_force_constant_N_per_m": {"Y": 234, "Al": 339, "Ge": 505, "O": 263}, "rms_displacement_along_one_axis_at_298_K_Å": {"Y": 0.058, "Al": 0.057, "Ge": 0.052, "O": 0.068}, "rms_displacement_along_one_axis_at_0_K_Å": {"Y": 0.033, "Al": 0.041, "Ge": 0.032, "O": 0.051}, "rms_displacement_by_axis_at_298_K_Å": {"Y": {"a": 0.059, "b": 0.055, "c": 0.06}, "Al": {"a": 0.061, "b": 0.058, "c": 0.053}, "Ge": {"a": 0.051, "b": 0.052, "c": 0.052}, "O": {"a": 0.072, "b": 0.069, "c": 0.062}}}, "structure": {"cell": {"a": 7.242, "b": 8.335, "c": 5.611}, "sites": [["Y", "4g", 0.1427, 0.3261, 0], ["Al", "4e", 0, 0, 0.2497], ["Ge", "4h", 0.1194, 0.6441, 0.5], ["O", "4f", 0, 0.5, 0.2861], ["O", "4g", 0.1614, 0.0534, 0], ["O", "4h", 0.1542, 0.0693, 0.5], ["O", "8i", 0.1058, 0.7875, 0.2545]], "relaxed_in": "r²SCAN", "starting_structure": "a calculated one from the Materials Project"}, "ground_state": {"method": "r²SCAN", "program": "dft", "energy_above_hull_meV_per_atom": 0, "magnetic_order": "none"}, "notes_on_the_results": {"notes": ["The optical frequencies at Γ are without the shift of the longitudinal modes, which takes none above the highest.", "The zone's boundary is listed only where a wave doubles the cell. The softest mode there has 37% of its kinetic energy on Y, 28% on Ge and 26% on O, and moves the atoms mostly along c.", "The spectrum has no gap wider than 6 cm⁻¹."]}, "run_times": {"this_property": ["r²SCAN single point (32 atoms, 32 k-points): 14 s on 4 vCPUs (AMD EPYC).", "r²SCAN single point, 122 runs: from 10 s (32 atoms, 32 k-points) to 32 s (64 atoms, 16 k-points) on 16 vCPUs (AMD EPYC), summing to 42 min.", "r²SCAN DFPT permittivity and Born charges with their ground state (32 atoms, 24 k-points, further k-points of its own for the field's response): 18 s on 16 vCPUs (AMD EPYC).", "phonopy, phonon spectrum and thermal properties from given force constants (32 atoms): 14 s on 4 vCPUs (Intel Xeon).", "phonopy, phonon density of states from given force constants (32 atoms): 3 s on 4 vCPUs (Intel Xeon).", "phonopy, phonon dispersion from given force constants (32 atoms): 2 s on 4 vCPUs (Intel Xeon).", "Together these used 11 vCPU-hours."]}}